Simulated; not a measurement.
{"property": "binding energies and charge levels of a defect pair", "host": "monoclinic HfO₂", "formula": "HfO2", "space_group": "P2_1/c", "defect": "La on a site of Hf next to an interstitial F", "symbol": "La_Hf–F_i", "method": "The defects' values and the gaps are calculated by DFT, and not measured. The main ones are the hybrid HSE06's, with PBE0's and r²SCAN's beside them where those were obtained. The program is the DFT code, a plane-wave PAW code, at 420 eV, with one mean-value k-point in each supercell. In every functional the cell is held at r²SCAN's lattice, and the host's sites and the distances between them are r²SCAN's. At each charge r²SCAN relaxed many starts in the small cell (sites, bonds made or broken, spins and random moves), and the best of those in the main cell. HSE06 then relaxed the best few at the charges that might be stable, with further starts where a carrier might settle on one atom. PBE0, whose gap is wider, relaxed HSE06's lowest states again. Charged cells have Kumagai and Oba's correction (Phys. Rev. B 89, 195205), by our own code, with the static permittivity. Band edges are the perfect crystal's in the same functional, a hybrid's from a coarse mesh plus r²SCAN's change to a fine one, and they aren't shifted to the measured gap. As a check of the size, r²SCAN's lowest structures were relaxed again in the large cell. There is no spin–orbit coupling, dispersion term or vibrational energy. Each run's spin is collinear and fixed. Open shells with no net spin were tried only on dangling bonds in a covalent crystal, or where some moments had turned over by themselves. Holes on separate anions were mostly tried only with parallel spins, so their net spin is undecided.", "known_error": "Against 60 measured levels of pairs, most of them in Si and none a deep one in an oxide, this method's HSE06 missed by 0.09 eV on average and by at most 0.42, so close levels or spins may be in the wrong order, and 14 of the 60 came out metastable or at or beyond a band's edge. Against 18 measured binding energies HSE06 missed by 0.21 eV on average and by at most 0.74, nearly always binding too strongly. Other functionals' values weren't checked against measurements. Levels in wide-gap oxides and nitrides are probably less sure, since they move with the share of exact exchange. The large cell moved about 95% of r²SCAN's levels and bindings by 0.09 eV or less, though it tends to move a layered host's further. Searching 61 defects again, with three times the random moves, found a lower state in HSE06 for 5 of them, by 0.2 to 0.5 eV, and at 7 of 183 stable charges.", "definitions": "The two parts are nearest neighbours of their kinds of site, and an interstitial lies beside its partner or on an atom beside it. A binding energy is the separate parts' energy less the pair's, so it's positive where they attract. At a fixed charge the parts share it in the cheapest way that their counted states allow, which may leave a hole (h⁺) or an electron (e⁻) to the crystal. At a given Fermi level each has its own stable charge, and electrons come and go at that level. A neutral defect is the lowest of its neutral state and its charged ones with their carriers given to the crystal, at the band's edge or self-trapped. Each charge has the lowest sites, shape and spin that were found for it, so a level may join states on unlike sites. Levels are thermodynamic. Stable charges, structures and unlabelled values are HSE06's. A level at or just beyond an edge is of a localised state, and may lie inside the real gap, above all where HSE06's is too narrow. Another functional's values are for the same charges, from its own valence band, and may lie outside its own gap. They're left out where no such state was obtained in it, or its lowest isn't counted. A state isn't counted if a carrier has over 30% of its weight spread on the far half of the atoms, so shallow, hydrogen-like levels are missing, and such a donor or acceptor shows as charged across the gap. Nor is one in which the host breaks down at an extreme charge, by joining its anions with more holes than the parts bring or by further atoms leaving their sites, though most that have a milder charge's shape do count, as do most pairs with v_O at +2. Such states weren't searched in full. A state's energy is its cell's less the perfect cell's, with its electrons exchanged at the valence band's top and no reservoir for its atoms. Its nearest atoms are in Å from its middle. An atom's moment is the spin in its share of the cell, which can be a neighbour's dangling bond's. A small v is a vacancy.", "notes_with_values_in_HSE06_unless_they_name_another_method": ["Some of these results are doubtful; see the notes after them."], "band_gap_eV": {"HSE06": 5.69, "PBE0": 6.45, "r2SCAN": 4.59}, "binding_energies": {"at_fixed_charge": [{"reaction": "La_Hf(0) + F_i(+1) → La_Hf–F_i(+1)", "doubt": "Undecided, since in HSE06 it would move by -0.3 eV with the rearranged states that aren't counted.", "binding_eV": {"HSE06": 2.32}}, {"reaction": "La_Hf(0) + F_i(0) → La_Hf–F_i(0)", "binding_eV": {"HSE06": 2.4, "PBE0": 2.4, "r2SCAN": 2.03, "r2SCAN_in_the_large_cell": 2.04}}, {"reaction": "La_Hf(-1) + F_i(-1) → La_Hf–F_i(-2)", "binding_eV": {"HSE06": 0.54, "PBE0": 0.54, "r2SCAN": 0.56, "r2SCAN_in_the_large_cell": 0.56}}], "by_fermi_level_in_HSE06": [{"fermi_level": "the host's own trapped hole's", "reaction": "La_Hf(+2) + F_i(+1) + 2 e⁻ → La_Hf–F_i(+1)", "doubt": "Undecided, since in HSE06 it would move by -0.9 eV with the rearranged states that aren't counted.", "binding_eV": {"HSE06": 1.97}}, {"fermi_level": "mid-gap", "reaction": "La_Hf(-1) + F_i(-1) → La_Hf–F_i(-2)", "binding_eV": {"HSE06": 0.54}}, {"fermi_level": "the conduction band's bottom", "reaction": "La_Hf(-1) + F_i(-1) → La_Hf–F_i(-2)", "binding_eV": {"HSE06": 0.54}}], "between_neutral_defects_in_HSE06": {"binding_eV": {"HSE06": 2.4}, "with_their_carriers_in_the_crystal": []}}, "stable_charges_in_HSE06": [1, 0, -2], "charge_transition_levels": [{"transition": "(+1/0)", "above_valence_band_eV": {"HSE06": 0.44}, "below_conduction_band_in_HSE06_eV": 5.25}, {"transition": "(0/-2)", "above_valence_band_eV": {"HSE06": 1.94, "PBE0": 2.32, "r2SCAN": 1.11, "r2SCAN_in_the_large_cell": 1.13}, "below_conduction_band_in_HSE06_eV": 3.75}], "levels_of_metastable_charges_between": [{"transition": "(0/-1)", "above_valence_band_eV": {"HSE06": 2.31, "r2SCAN": 1.34}, "below_conduction_band_in_HSE06_eV": 3.38}, {"transition": "(-1/-2)", "above_valence_band_eV": {"HSE06": 1.57, "r2SCAN": 0.89}, "below_conduction_band_in_HSE06_eV": 4.12}], "parts_alone": {"La_Hf": {"stable_charges_in_HSE06": [2, 1, 0, -1], "charge_transition_levels": [{"transition": "(+2/+1)", "above_valence_band_eV": {"HSE06": 0.21, "PBE0": 0.59}, "below_conduction_band_in_HSE06_eV": 5.48}, {"transition": "(+1/0)", "above_valence_band_eV": {"HSE06": 0.35, "PBE0": 0.73}, "below_conduction_band_in_HSE06_eV": 5.34}, {"transition": "(0/-1)", "above_valence_band_eV": {"HSE06": 0.74, "PBE0": 1.12, "r2SCAN": 0.15, "r2SCAN_in_the_large_cell": 0.17}, "below_conduction_band_in_HSE06_eV": 4.95}]}, "F_i": {"stable_charges_in_HSE06": [1, 0, -1], "charge_transition_levels": [{"transition": "(+1/0)", "above_valence_band_eV": {"HSE06": 0.52, "PBE0": 0.9, "r2SCAN": -0.06, "r2SCAN_in_the_large_cell": -0.06}, "below_conduction_band_in_HSE06_eV": 5.17}, {"transition": "(0/-1)", "above_valence_band_eV": {"HSE06": 1.28, "PBE0": 1.66, "r2SCAN": 0.61, "r2SCAN_in_the_large_cell": 0.62}, "below_conduction_band_in_HSE06_eV": 4.41}]}}, "states": [{"method": "HSE06", "charge": 1, "stable_for_fermi_levels_eV": [0.0, 0.44], "net_spin_μB": 1, "structure": "One O lies between the sites, with 1 O at 1.45 Å, 2 Hf at 2.18 to 2.22 Å and 1 La at 2.56 Å. One F lies 0.98 Å from a 3-fold site of O, with 2 Hf at 2.18 to 2.21 Å, 5 O at 2.27 to 2.78 Å and 1 La at 2.46 Å. One La lies on a 7-fold site of Hf, with 7 O at 2.24 to 2.56 Å and 1 F at 2.46 Å. Its largest moments, in μB, are 0.73 on O and 0.20 on O.", "energy_eV": {"HSE06": 8663.813}, "of_which_Kumagai_Oba_correction_eV": 0.141, "nearest_atoms": ["O -0.80 -0.04 1.25", "F -0.36 -0.81 -1.12", "La 1.16 0.85 -0.13", "O -0.93 -1.06 2.27", "Hf -1.74 -1.75 0.28", "Hf -1.34 0.64 -2.47", "Hf -2.12 0.62 2.90", "O 0.02 2.64 0.61", "O 0.13 -0.76 -3.33", "O 2.02 -0.68 1.38", "O 0.36 1.65 -2.19", "O 2.88 2.13 -1.24", "O -2.77 -0.56 -1.33", "O 2.47 -0.72 -1.44", "O 2.43 2.06 1.56", "O -3.27 -0.56 1.28", "O 0.07 -2.70 0.61", "O -0.38 1.66 3.22", "O -2.78 2.03 1.46", "O 0.47 -3.47 -2.04", "O 0.40 -0.15 -5.60"]}, {"method": "HSE06", "charge": 0, "stable_for_fermi_levels_eV": [0.44, 1.94], "net_spin_μB": 0, "structure": "One O lies between the sites, with 1 O at 1.45 Å, 2 Hf at 2.17 to 2.20 Å and 1 La at 2.62 Å. One F lies 0.80 Å from a 3-fold site of O, with 2 Hf at 2.12 to 2.19 Å, 4 O at 2.34 to 2.58 Å and 1 La at 2.38 Å. One La lies on a 7-fold site of Hf, with 7 O at 2.23 to 2.62 Å and 1 F at 2.38 Å.", "energy_eV": {"HSE06": 8664.249}, "of_which_Kumagai_Oba_correction_eV": 0, "nearest_atoms": ["O -0.80 -0.09 1.25", "F -0.38 -0.75 -1.04", "La 1.17 0.84 -0.20", "O -0.96 -1.14 2.23", "Hf -1.75 -1.78 0.21", "Hf -2.13 0.59 2.82", "Hf -1.28 0.50 -2.60", "O 0.01 2.60 0.54", "O 2.02 -0.71 1.29", "O 0.01 -0.93 -3.34", "O 0.39 1.60 -2.30", "O 2.88 2.11 -1.33", "O 2.43 2.03 1.49", "O -2.76 -0.60 -1.44", "O 2.46 -0.74 -1.54", "O -3.27 -0.58 1.18", "O 0.05 -2.75 0.54", "O -0.40 1.64 3.14", "O -2.79 2.00 1.38", "Hf 0.95 -2.18 2.40"], "next_state_found": {"method": "HSE06", "higher_by_eV": {"HSE06": 0.03}, "net_spin_μB": 0, "structure": "One F lies 0.81 Å from a 3-fold site of O, with 2 Hf at 2.19 to 2.25 Å, 7 O at 2.31 to 2.78 Å and 1 La at 2.33 Å. One O lies between the sites, with 1 O at 1.45 Å, 3 Hf at 2.11 to 2.89 Å and 1 La at 2.73 Å. One La lies on a 7-fold site of Hf, with 7 O at 2.28 to 2.73 Å and 1 F at 2.33 Å."}}, {"method": "HSE06", "charge": -1, "stable_for_fermi_levels_eV": null, "net_spin_μB": 1, "structure": "One O lies between the sites, with 3 O at 2.05 to 2.61 Å, 2 Hf at 2.12 to 2.14 Å, 1 F at 2.40 Å and 1 La at 2.45 Å. One F lies 0.98 Å from a 3-fold site of O, with 2 Hf at 2.12 to 2.25 Å, 4 O at 2.30 to 2.53 Å and 1 La at 2.43 Å. One La lies on a 7-fold site of Hf, with 7 O at 2.25 to 2.46 Å and 1 F at 2.43 Å. Its largest moments, in μB, are 0.57 on O and 0.42 on O.", "energy_eV": {"HSE06": 8666.559}, "of_which_Kumagai_Oba_correction_eV": 0.025}, {"method": "HSE06", "charge": -2, "stable_for_fermi_levels_eV": [1.94, 5.69], "net_spin_μB": 0, "structure": "One La lies on a 7-fold site of Hf, with 7 O at 2.27 to 2.49 Å and 1 F at 2.47 Å. One F lies between the sites, with 3 Hf at 2.21 to 2.84 Å, 7 O at 2.35 to 2.72 Å and 1 La at 2.47 Å. Those two atoms are 2.47 Å apart.", "energy_eV": {"HSE06": 8668.125}, "of_which_Kumagai_Oba_correction_eV": 0.239, "nearest_atoms": ["La 1.14 0.15 -0.44", "F -1.14 -0.15 0.44", "Hf -1.99 -0.17 2.48", "Hf -1.56 -2.30 -0.04", "O 0.18 2.10 0.23", "O 2.04 -1.37 1.07", "O -0.28 -1.48 -1.33", "O 0.44 0.96 -2.53", "O -0.93 -1.89 2.01", "O -2.78 1.38 1.17", "O -3.26 -1.24 0.94", "O 2.54 -1.40 -1.76", "O 2.93 1.44 -1.56", "O 2.50 1.37 1.26", "O -2.24 1.39 -1.47", "O -0.26 0.89 2.79", "Hf -3.80 0.27 -0.48", "O -2.79 -1.24 -1.70"], "next_state_found": {"method": "HSE06", "higher_by_eV": {"HSE06": 0.2}, "net_spin_μB": 0, "structure": "One La lies on a 7-fold site of Hf, with 7 O at 2.29 to 2.48 Å and 1 F at 2.56 Å. One F lies between the sites, with 3 Hf at 2.25 to 2.85 Å, 7 O at 2.32 to 2.86 Å and 1 La at 2.56 Å. Those two atoms are 2.56 Å apart. Of the host's other atoms, these have drawn together: Hf–O from 3.57 to 2.80 Å."}}, {"method": "HSE06", "charge": -4, "stable_for_fermi_levels_eV": null, "net_spin_μB": 0, "structure": "One La lies on a 7-fold site of Hf, with 7 O at 2.29 to 2.50 Å and 1 F at 2.52 Å. One F lies between the sites, with 2 Hf at 2.22 to 2.29 Å, 5 O at 2.34 to 2.50 Å and 1 La at 2.52 Å. Those two atoms are 2.52 Å apart. Of the host's other atoms, these have drawn together: Hf–O from 3.57 to 2.77 Å.", "energy_eV": {"HSE06": 8680.403}, "of_which_Kumagai_Oba_correction_eV": 1.035}], "search": {"charges_tried": [-4, -3, -2, -1, 0, 1], "r2SCAN_relaxations_in_the_small_cell": 356, "r2SCAN_relaxations_in_the_main_cell": 37, "HSE06_relaxations": 27}, "host_crystal": {"lattice": "relaxed in r²SCAN", "primitive_cell_Å": ["5.1140 0.0000 -0.0063", "0.0000 5.1815 0.0000", "-0.8642 0.0000 5.2243"], "atoms_Å": ["Hf 0.8923 0.2168 1.5230", "Hf 3.3574 4.9648 3.6950", "Hf 3.7896 2.8075 1.0828", "Hf 0.4602 2.3740 4.1351", "O -0.1845 3.8465 2.7241", "O 4.4343 1.3350 2.4938", "O 4.0022 1.2557 5.1060", "O 0.2476 3.9258 0.1120", "O 1.6318 0.8613 3.4243", "O 2.6180 4.3202 1.7937", "O 2.1859 3.4521 4.4058", "O 2.0639 1.7294 0.8121"], "static_permittivity_in_r2SCAN_xx_yy_zz": [19.8, 18.3, 15.0], "supercells": {"small": {"atoms": 96, "nearest_image_Å": 10.6}, "main": {"atoms": 144, "nearest_image_Å": 12.4, "matrix": [[-1, 2, -1], [1, 2, 1], [2, -1, -1]], "k_point": [0.23, -0.23, -0.208]}, "large": {"atoms": 288, "nearest_image_Å": 15.9}}}, "notes_on_the_results": {"notes_with_values_in_HSE06_unless_they_name_another_method": ["La_Hf–F_i(+1) has more of the host's atoms off their sites than at -2, so its further carriers may be held by the rearranged host as much as by the defect.", "La_Hf–F_i(+1) wasn't searched in full, and its shape wasn't carried to further charges.", "La_Hf–F_i(0) has more of the host's atoms off their sites than at -2, so its further carriers may be held by the rearranged host as much as by the defect.", "The search of La_Hf–F_i(+1) was cut short, or few of its relaxations ended as this defect, so a lower state may be missing.", "La_Hf(+1) has a state in which atoms of the host have joined or left their sites to take the further holes, which isn't counted. It would lie under the less positive charges for a Fermi level below 0.79 eV. The state that is given lies 0.49 eV above it.", "La_Hf(+2) has a state in which atoms of the host have joined or left their sites to take the further holes, which isn't counted. It would lie under the less positive charges for a Fermi level below 0.55 eV. The state that is given lies 0.54 eV above it.", "F_i(+1) is metastable: in r²SCAN the same atoms are 1.47 eV lower as another defect, which isn't counted and wasn't itself searched. There: One F lies on a 3-fold site of O, with 3 Hf at 2.15 to 2.26 Å and 5 O at 2.34 to 2.71 Å. One O lies 0.82 Å from a 3-fold site of O, with 1 O at 1.47 Å and 3 Hf at 2.15 to 2.41 Å. Those two atoms are 2.34 Å apart.", "F_i(+1) is metastable: in HSE06 the same atoms are 0.35 eV lower as another defect, which isn't counted and wasn't itself searched. There: One O lies between the sites, with 3 O at 2.05 to 2.28 Å, 3 Hf at 2.27 to 2.74 Å and 1 F at 2.35 Å. One F lies on a 3-fold site of O, with 3 Hf at 2.17 to 2.25 Å and 5 O at 2.35 to 2.66 Å. Those two atoms are 2.35 Å apart. Its largest moments, in μB, are 1.19 on O, 0.42 on O, 0.28 on O and 0.12 on O.", "F_i(0) has more of the host's atoms off their sites than at -1, so its further carriers may be held by the rearranged host as much as by the defect.", "In r²SCAN, at some Fermi levels, the atoms of F_i are lower as another defect of charge +2, which isn't counted. There: One O lies between the sites, with 1 O at 1.40 Å and 3 Hf at 2.16 to 2.76 Å. One F lies on a 3-fold site of O, with 3 Hf at 2.16 to 2.29 Å and 6 O at 2.48 to 2.76 Å. Those two atoms are 4.08 Å apart. Its largest moments, in μB, are 0.46 on O, 0.24 on O, 0.13 on O and 0.12 on O.", "In HSE06 the host traps a hole by itself, 0.10 eV from the band's edge, so a further one that a defect holds no more than 0.05 eV deeper isn't counted."]}, "run_times": ["search of many r²SCAN relaxations, four at a time, in the small cell, 9 runs (96 to 97 atoms): 1,376 to 5,561 s each on 16 vCPUs (AMD EPYC).", "r²SCAN relaxation, in the main cell, 38 runs: 79 to 518 s each on 8 vCPUs (AMD EPYC, Intel Xeon).", "HSE06 band edges, in the primitive cell (12 atoms): 17 s on 32 vCPUs (AMD EPYC).", "r²SCAN band edges, in the primitive cell, 2 runs (12 atoms): 8 to 42 s each on 32 vCPUs (AMD EPYC).", "HSE06 relaxation, in the main cell, 28 runs: 7 to 34 s each on one H100.", "r²SCAN relaxation, in the large cell: 94 s on 32 vCPUs (AMD EPYC).", "r²SCAN relaxation, in the large cell, 2 runs: 7 to 8 s each on one H100.", "PBE0 relaxation, in the main cell, 3 runs: 6 to 7 s each on one H100.", "PBE0 band edges, in the primitive cell (12 atoms): 15 s on 32 vCPUs (AMD EPYC)."]}